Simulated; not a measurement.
{"formula": "RbTiVBr6", "space_group": "C2/c", "property": "effective masses", "method": {"name": "r²SCAN+U+rVV10 without spin–orbit coupling or phonons, as the bare bands' conductivity masses, averaged over each edge's carriers at 300 K", "program": "The DFT code and BoltzTraP2 26.3.1"}, "notes": ["A carrier's mass is the harmonic mean over directions.", "The distance to the next band is the least at one k-point, among the states within 0.1 eV of the edge.", "A density-of-states mass is that of one band with both spins which would hold as many carriers.", "The moments are held in their order, which a real crystal may have lost at 300 K. Another order, even of nearly the same energy, can halve or double a heavy mass.", "Values are capped at 50 mₑ. A heavier mass is only rough, and the interpolation's noise can make it far too light.", "These masses can depend strongly on the U, and with the same U two codes differed by a quarter in one of our tests. Real carriers in such a crystal may hop as small polarons, which are left out.", "Coordinates of k are in the reciprocal axes of the conventional cell.", "The remaining notes are on the crystal's structure and ground state.", "The crystal's structure is within 0.1 Å of space group P-31c.", "In our tests on five chlorides and bromides, the gap in r²SCAN with a U was up to 1.5 eV too narrow.", "r²SCAN+U+rVV10 can choose the wrong magnetic order, or give one to a crystal that really has none.", "With a U, an order of the d orbitals can distort a crystal far more than it really does."], "caution": "Some of these results are doubtful; see the notes after them.", "values": {"electron_mass_mₑ": 23, "electron_masses_by_direction_mₑ": {"at 3° from the normal to the bc plane": 8.6, "at 3° from c": "over 50", "along b": "over 50"}, "electron_density_of_states_mass_mₑ": 10, "effective_density_of_conduction_states_at_300_K_per_cm3": 8e+20, "conduction_bottom_at": "near k = (0.5, 0, 0.33)", "distance_to_the_next_conduction_band_of_its_spin_eV": 0.0, "distance_to_the_conduction_bottom_of_the_other_spin_eV": 0.72, "hole_mass_mₑ": 29, "hole_masses_by_direction_mₑ": {"along a": 17, "along b": 28, "along c": "over 50"}, "hole_density_of_states_mass_mₑ": 14, "effective_density_of_valence_states_at_300_K_per_cm3": 1.3e+21, "valence_top_at": "near k = (0.25, 0.67, −0.17)", "distance_to_the_next_valence_band_of_its_spin_eV": 0.0, "distance_to_the_valence_top_of_the_other_spin_eV": 1.66}, "structure": {"cell": {"a": 6.762, "b": 11.699, "c": 15.13, "beta": 90.14}, "sites": [["Rb", "4a", 0, 0, 0], ["Ti", "4e", 0, 0.3331, 0.25], ["V", "4e", 0, 0.6685, 0.25], ["Br", "8f", 0.1352, 0.4985, 0.3481], ["Br", "8f", 0.1788, 0.1845, 0.3483], ["Br", "8f", 0.1868, 0.1823, 0.85]], "relaxed_in": "r²SCAN+U+rVV10 (U = 1.4 eV on Ti and 1 eV on V)", "starting_structure": "a calculated one from the Alexandria database"}, "ground_state": {"method": "r²SCAN+U+rVV10", "program": "dft", "energy_above_hull_meV_per_atom": 40, "magnetic_order": "ferromagnetic", "kind_of_order_is_decided_in_this_method": false}, "notes_on_the_results": {"notes": ["Electrons, whose edge lies at a point near k = (0.5, 0, 0.33): 8.60 mₑ at 3° from the normal to the bc plane, 81 at 3° from c and 310 along b, with a harmonic mean of 22.7. Their density-of-states mass, that of one band with both spins which would hold as many carriers as all their valleys do, is 10.0 mₑ. At the edge's own wavevector, the next band of its spin lies 0.04 eV higher. Among the states within 0.1 eV of the edge, that vertical distance falls to zero. The other spin's edge lies about 0.72 eV higher.", "Holes, whose edge lies at a point near k = (0.25, 0.67, −0.17): 17.2 mₑ along a, 28.4 along b and 93 along c, with a harmonic mean of 28.8. Their density-of-states mass, that of one band with both spins which would hold as many carriers as all their valleys do, is 13.9 mₑ. At the edge's own wavevector, the next band of its spin lies 0.02 eV lower. Among the states within 0.1 eV of the edge, that vertical distance falls to zero. The other spin's edge lies about 1.66 eV lower.", "HSE06 puts the conduction bottom at zone-boundary point k = (0.5, 0.5, 0), so the electrons' masses may differ from these.", "The gap of these bands, 1.24 eV, is well under HSE06's, 2.22, but HSE06 can overstate the gaps of such compounds, so either may be the nearer.", "The remaining notes are on the crystal's structure and ground state.", "The crystal's relaxation began in space group P-31c with 18 atoms in the primitive cell, and didn't keep that symmetry.", "The magnetic order is undecided, since the lowest states are too close to rank with confidence.", "The gap depends on the order: in r²SCAN+U+rVV10 and on the same k-points, another state, with opposed spins and no net moment, has a gap that is 0.06 eV wider."], "on_the_method": {"known_error": "We have no test on magnets or on bands as narrow as its electrons' and holes', whose masses depend strongly on the functional and the U, and whose real carriers often hop as small polarons."}}, "run_times": {"this_property": ["r²SCAN+U+rVV10 single point with band energies, 6 runs (18 atoms, 72 k-points, spin-polarised): from 29 s (bands at 2 k-points) to 3.2 min (bands at 320 k-points) on 16 vCPUs (Intel Xeon), summing to 9.4 min.", "BoltzTraP2, band interpolation and Boltzmann transport (18 atoms, 10 bands, 182 irreducible k-points): 6 s on 4 vCPUs (Intel Xeon).", "Together these used 2.5 vCPU-hours."]}}